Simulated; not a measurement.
{"formula": "ZnMnSi2O6", "space_group": "C2/c", "property": "band gap", "method": {"name": "HSE06, without phonons or spin–orbit coupling", "program": "dft", "known_error": "In our tests on eight chalcogenides of divalent manganese, HSE06 missed the measured gap by 0.3 eV on average, and was about 1 eV too narrow in the one oxide."}, "notes": ["Whether the gap is direct is judged in the zone of the magnetic cell, which is twice as large as the crystal's primitive cell and folds its bands.", "Excitations within a partly filled d shell can absorb light far below this gap.", "The remaining notes are on the crystal's structure and ground state.", "r²SCAN+U can choose the wrong magnetic order, or give one to a crystal that really has none."], "structure": {"cell": {"a": 9.823, "b": 9.398, "c": 5.355, "beta": 110.96}, "sites": [["Zn", "4e", 0, 0.236, 0.25], ["Mn", "4e", 0, 0.8941, 0.25], ["Si", "8f", 0.1958, 0.4172, 0.7186], ["O", "8f", 0.1177, 0.266, 0.6167], ["O", "8f", 0.1265, 0.0867, 0.1627], ["O", "8f", 0.1451, 0.4756, 0.9599]], "relaxed_in": "r²SCAN+U (U = 1.7 eV on Mn)", "starting_structure": "a calculated one from the Materials Project"}, "values": {"band_gap_eV": 4.0, "gap_type": "direct", "least_direct_gap_eV": 4.0, "sizes_of_the_largest_moments_within_atomic_spheres_μB": {"Mn": 4.24}}, "ground_state": {"method": "r²SCAN+U", "program": "dft", "energy_above_hull_meV_per_atom": 11, "band_gap_eV": 2.93, "magnetic_order": "antiferromagnetic"}, "run_times": {"this_property": ["HSE06 single point with band energies (40 atoms, 20 k-points, bands at 6 k-points, spin-polarised): 73 s on 16 vCPUs (AMD EPYC)."]}}